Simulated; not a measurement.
{"property": "migration barrier, by several methods", "host": "MgO", "host_structure": "rock-salt", "defect": "interstitial K", "charge": 1, "unpaired_electrons": 0, "definition": "The highest point of the lowest path that was found on which the guest can travel without end in at least one direction, counted from the defect's lowest form (a form is a relaxed local minimum), at a fixed charge and spin. As for diffusion in equilibrium, the path needn't pass through that form, though a guest that starts there has to get out of it first. The guest may take a host atom's site while that atom stays beside it (within 3.3 Å for the lowest form, unless the path has a lower one, and about 4.7 Å on the way, or 0.3 Å more in the larger cell). It leaves out the energy to form the defect, and any trapping at others. That path is r²SCAN's, for travel in all three dimensions. Only this charge was tried. It needn't be the stable one at a given Fermi level.", "in_every_method": "The structures are r²SCAN's, in fixed supercells on the host's r²SCAN lattice, and the other methods' values are at those. A method shares the doubts of those that it builds on. There is no zero-point, thermal or spin–orbit term, and the two functionals have no added dispersion term. The values are for supercells with no spin polarisation, and a state with opposite moments on two parts of the defect can be lower. A charged cell has a uniform background, and no correction, which would nearly cancel in a barrier.", "check_against_measurements": "The only measured barriers of interstitials in oxides were of H, Li and He in TiO₂, SnO₂ and In₂O₃. The methods agreed far better with each other than with those. The search can miss a lower form or path, which no later method would mend, and a measured barrier can include trapping or be along a harder direction.", "methods": [{"method": "r²SCAN", "program": "dft", "how": "Plane-wave PAW DFT, on the host's r²SCAN lattice, with the supercell fixed and all atoms free. Forms were relaxed from many starts and joined by climbing-image elastic bands, in r²SCAN at 420 eV, in 128 sites with one mean-value k-point. The search then went on from its low forms and hops in 250 sites with the Γ point. In all it took 71 relaxations and 48 bands in r²SCAN. r²SCAN's barrier is from single points on the deciding structures, at 520 eV with one mean-value k-point. Those runs were made earlier, and aren't among the times below.", "known_error": "It missed 5 measured barriers in oxides by 0.42 eV on average (at worst 1.16 too low).", "doubts": ["Some of these results are doubtful; see the notes after them."], "barrier_eV": 1.23, "notes_on_the_results": {"doubts": ["The lowest form's or the saddle's largest moves, in the smaller cell and then in HSE06, add up to over 0.8 Å, so HSE06's value is less sure. That was in the earlier runs, in which HSE06 also relaxed the structures."]}}, {"method": "HSE06", "program": "dft", "how": "r²SCAN's value, plus the change from r²SCAN to HSE06 in self-consistent single points, in 128 sites at 520 eV with one mean-value k-point.", "known_error": "It missed 5 measured barriers in oxides by 0.44 eV on average (at worst 1.17 too low).", "barrier_eV": 1.26}, {"method": "RPA+ on r²SCAN's orbitals", "program": "dft", "how": "r²SCAN's value, plus the change from r²SCAN to exact exchange with random-phase correlation and a local short-range correction, evaluated once on r²SCAN's orbitals. That is for the whole cell of 128 sites at 500 eV, without the cores' correlation, at the one k-point (½, ½, 0).", "known_error": "It missed 5 measured barriers in oxides by 0.47 eV on average (at worst 1.16 too low). Another k-point moved its change by up to 0.24 eV in a test with a small gap, and by 0.03 or less in four others.", "barrier_eV": 1.41, "each_run_with_its_scf": ["37.7 minutes on 32 vCPUs, with 31 GiB", "36.2 minutes on 32 vCPUs, with 31 GiB"]}, {"method": "RPA+ on HSE06's orbitals", "program": "dft", "how": "HSE06's value, plus the change from HSE06 to exact exchange with random-phase correlation and a local short-range correction, evaluated once on HSE06's orbitals. That is for the whole cell of 128 sites at 500 eV, without the cores' correlation, at the one k-point (½, ½, 0).", "known_error": "It missed 5 measured barriers in oxides by 0.47 eV on average (at worst 1.16 too low). Other k-points moved its change by up to 0.05 eV in five hops in Si and Ge.", "barrier_eV": 1.38, "each_run_with_its_scf": ["57.9 minutes on 60 vCPUs, with 44 GiB", "59.0 minutes on 60 vCPUs, with 44 GiB"]}, {"method": "CCSD(T) embedded in RPA+", "program": "dft", "how": "The value in RPA+ on HSE06's orbitals, plus the change when coupled cluster with singles, doubles and perturbative triples replaces it for a region around the defect, in the same cell and at the same k-point. It keeps about 8 to 11 virtual natural orbitals for each occupied one, with an MP2 correction for more. The rest of the crystal stays in RPA+.", "known_error": "It missed 5 measured barriers in oxides by 0.46 eV on average (at worst 1.13 too low). A larger region or more virtual orbitals moved it by up to 0.03 eV in five simple closed-shell hops.", "why_null": "It wasn't run, since a region of whole shells, with all the nearest neighbours of the atoms that change, would have over about 48 occupied orbitals, the limit that was set for these machines' memory.", "barrier_eV": null}], "structures": {"about": "r²SCAN's places in the smaller cell, in Å, of the atoms near the change, at the minimum and then at the saddle, where like atoms are paired by nearness. The saddle needn't lie beside the minimum, so the arrows needn't show a single hop, and an atom's periodic image may be nearer to the guest than the place that is shown.", "unit_cell_ang": [[4.204, 0.0, 0.0], [0.0, 4.204, 0.0], [0.0, 0.0, 4.204]], "supercell_ang": [[0.0, 8.409, 8.409], [8.409, 0.0, 8.409], [8.409, 8.409, 0.0]], "atoms": ["K 0.00 0.00 0.00 → -0.65 -0.67 0.67", "Mg 1.22 1.22 -1.23 → 0.59 0.60 -0.60", "O 2.49 0.27 -0.27 → 2.40 0.25 -0.25", "O 0.26 0.27 -2.49 → 0.25 0.25 -2.41", "O 0.27 2.49 -0.27 → 0.25 2.41 -0.25", "O 2.32 2.32 -2.32 → 2.33 2.33 -2.33", "O 0.27 0.27 2.15 → 0.42 0.43 2.11", "O 0.27 -2.15 -0.27 → 0.42 -2.11 -0.43", "O -2.15 0.27 -0.27 → -2.10 0.42 -0.42", "O -1.84 -1.84 1.84 → -1.93 -1.93 1.93", "Mg 0.02 2.59 -2.59 → 0.21 2.42 -2.43", "Mg 2.58 2.59 -0.03 → 2.42 2.42 -0.22", "Mg 2.59 0.02 -2.59 → 2.42 0.22 -2.42", "Mg 0.26 -1.91 1.91 → 0.42 -2.10 2.09", "Mg -1.91 -1.91 -0.26 → -2.08 -2.09 -0.42", "Mg -1.91 0.26 1.91 → -2.08 0.42 2.08", "Mg 2.34 0.24 1.92 → 2.38 0.27 1.91", "Mg 0.24 2.34 1.92 → 0.27 2.39 1.91", "Mg 2.34 -1.92 -0.24 → 2.38 -1.91 -0.27", "Mg -1.92 2.35 -0.24 → -1.91 2.38 -0.27", "Mg 0.24 -1.92 -2.35 → 0.27 -1.91 -2.39", "Mg -1.92 0.24 -2.35 → -1.91 0.27 -2.39"]}, "run_times": ["r²SCAN single point, in the DFT code, 2 runs (129 atoms): 16 s each on 16 vCPUs (Intel Xeon).", "HSE06 single point, in the DFT code, 2 runs (129 atoms): 89 to 93 s each on 16 vCPUs (Intel Xeon).", "RPA+ single point on r²SCAN's orbitals, in the DFT code, 2 runs (129 atoms): 2,172 to 2,262 s each on 32 vCPUs (AMD EPYC).", "RPA+ single point on HSE06's orbitals, in the DFT code, 2 runs (129 atoms): 3,478 to 3,542 s each on 60 vCPUs (Intel Xeon)."]}